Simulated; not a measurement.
{"formula": "NiV2S6", "space_group": "C2/m", "property": "magnetic ground state among collinear orders", "method": {"name": "r²SCAN+rVV10", "program": "dft", "known_error": "On metals of V to Ni other than oxides and halides in our tests, it told rightly whether a magnet has a net moment or is an antiferromagnet in 82 of 96, made strong magnets' net moments 14% too large on average, and gave moments to 13 of 22 that have no magnetic order. Its competing phases and elements may have used any of our builds. Put on one zero, their energies agreed within 0.13 meV per atom in nine of ten, but about one magnetic run in fifty ended in another state."}, "structure": {"cell": {"a": 11.747, "b": 3.086, "c": 9.548, "beta": 117.4}, "sites": [["Ni", "2a", 0, 0, 0], ["V", "4i", 0.3234, 0, 0.7112], ["S", "4i", 0.0078, 0, 0.2325], ["S", "4i", 0.2081, 0, 0.1248], ["S", "4i", 0.3337, 0, 0.4582]], "relaxed_in": "r²SCAN+rVV10", "starting_structure": "a calculated one from the Alexandria database"}, "values": {"magnetic_order": "none", "kind_of_order_is_decided_in_this_method": true, "net_moment_μB_per_formula_unit": 0.0}, "ground_state": {"method": "r²SCAN+rVV10", "program": "dft", "energy_above_hull_meV_per_atom": 97}, "notes_on_the_results": {"notes": ["No lower state came from starting with parallel or opposed spins."]}}